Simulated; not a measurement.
{"formula": "LaPtIn2", "space_group": "Cmcm", "property": "plasma frequency and Fermi velocity", "method": {"name": "r²SCAN", "program": "The DFT code and BoltzTraP2 26.3.1", "known_error": "In our tests on 28 metals, its plasma frequencies missed the measured ones by 13% in the median and were mostly too high, most of all in the magnets Fe and FeSn, at 1.7 and 2.6 times the measured."}, "notes": ["BoltzTraP2 interpolated the bands from 480 irreducible k-points. The sums over the Fermi surface are at 300 K, without spin–orbit coupling. The plasma frequency is Drude's, unscreened. All electrons are taken to have one mean free path λ, which isn't calculated. Correlations that make electrons heavier are left out."], "structure": {"cell": {"a": 4.588, "b": 10.911, "c": 7.603}, "sites": [["La", "4c", 0, 0.0736, 0.25], ["Pt", "4c", 0, 0.7889, 0.25], ["In", "8f", 0, 0.3583, 0.052]], "relaxed_in": "r²SCAN", "starting_structure": "a calculated one from the Alexandria database"}, "values": {"plasma_frequency_eV": 3.42, "rms_fermi_velocity_1e5_m_per_s": 3.92, "resistivity_times_mean_free_path_1e-16_ohm_m2": 18.8, "lowest_plasma_frequency_eV": 3.11, "highest_plasma_frequency_eV": 3.9, "resistivity_times_mean_free_path_along_best_axis_1e-16_ohm_m2": 15.4, "resistivity_times_mean_free_path_along_worst_axis_1e-16_ohm_m2": 21.9}, "ground_state": {"method": "r²SCAN", "program": "dft", "energy_above_hull_meV_per_atom": 4, "magnetic_order": "none"}, "notes_on_the_results": {"notes": ["The plasma frequency is 3.90 eV along a, 3.20 along b and 3.11 along c, with a root mean square of 3.42. On their own k-mesh, these sums have 0.69 states per eV and atom at the Fermi level.", "The resistivity times λ is 15.4 × 10⁻¹⁶ Ω m² along a, 20.5 along c and 21.9 along b, with a harmonic mean of 18.8."]}, "run_times": {"this_property": ["r²SCAN single point with band energies (8 atoms, 240 k-points, bands at 78 k-points): 19 s on 4 vCPUs (AMD EPYC).", "r²SCAN single point with band energies, 4 runs (8 atoms, 240 k-points): from 14 s (bands at 201 k-points) to 18 s (bands at 320 k-points) on 16 vCPUs (AMD EPYC), summing to 62 s.", "BoltzTraP2, band interpolation and Boltzmann transport, 3 runs (8 atoms, 5 bands): from 5 s (78 irreducible k-points) to 9 s (480 irreducible k-points) on 4 vCPUs (Intel Xeon), summing to 20 s.", "Together these used 19 vCPU-minutes."]}}